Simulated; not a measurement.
{"material": "amorphous Si₇₄Mg₂₀P₆ oxide", "family": "silicate glasses and oxynitrides", "design": {"base": "Si", "second": "Mg", "second_percent": 20, "third": "P", "third_percent": 6, "fourth": null, "fourth_percent": 0, "nitrogen": 0}, "nominal_atomic_percent": {"Mg": 7.07, "O": 64.66, "P": 2.12, "Si": 26.15}, "method": "One cell of this glass, which learned potentials quenched from the melt and DFT then relaxed. One cell's values scatter about the glass's. Springs kept the hot anions from pairing. So fast a quench leaves more disorder than a real glass has, and the composition may really crystallise or unmix. VASP then calculated the cells in r²SCAN+rVV10 at one k-point, without spin. A cell counts as relaxed if no force is over 0.15 eV/Å. A learned potential proposes how the ions follow a strain or a field, and directions in which it slides are pinned. That can leave one cell's modulus a fifth too high. The moduli are Voigt's averages, an upper bound. Neighbours are counted within 1.32 times the cation's usual distance to its three nearest anions, and their means are over the cations. The mean bond length averages each kind of bond's median. The formation energy is from the elements' crystals and molecules, whose runs had their own cutoff and k-meshes, with no correction. The electrons' responses are plain r²SCAN's. The spectrum is of independent electrons on a finer mesh, with the empty bands raised by HSE06's shift. Tauc's line is fitted where α is 30,000 to 200,000 per cm, and no gap is given where it ends well below the cells' lowest transitions. The index is at 633 nm, from ε∞ in a finite field, with that spectrum's dispersion.", "check_against_measurements": {"summary": "Against measurements on dense films and bulk glasses of oxides and oxynitrides, this method's mean error, and its root-mean-square error in a change, were: density 1% low and 5% (45 cases); Young's modulus 18% low and 21% (29 cases); index 1% high and 3% (34 cases); dielectric constant κ 3% low and 37% (76 cases); Tauc gap 13% low and 23% (31 cases, and 1 with no value). Over amorphous materials of all sorts, they were 1% high and 2% for 50 bond lengths, and 1% high and 13% for 53 coordination numbers. No formation energy or thermal conductivity was compared.", "properties": {"density": {"bar": "met", "least_change_taken_as_resolved": "12%"}, "Young's modulus": {"bar": "missed, with an error in a change of 21% (23% among films), against a bar of 11% and 64% for predicting no change", "least_change_taken_as_resolved": "26%"}, "refractive index": {"bar": "missed, with an error in a change of 4.1% among films, against a bar of 3.5% and 19% for predicting no change", "least_change_taken_as_resolved": "7%"}, "dielectric constant κ": {"bar": "missed, with an error in a change of 37% (45% among films), against a bar of 15% and 90% for predicting no change", "least_change_taken_as_resolved": "57%"}, "Tauc gap": {"bar": "missed, with an error in a change of 23%, against a bar of 9% and 39% for predicting no change", "least_change_taken_as_resolved": "26%"}, "mean bond length": {"bar": "missed, with an error in a change of 2.7% among films, against a bar of 2% and 22% for predicting no change", "least_change_taken_as_resolved": "4%"}, "mean coordination number": {"bar": "missed, with an error in a change of 13% (15% among films), against a bar of 10% and 69% for predicting no change", "least_change_taken_as_resolved": "17%"}}}, "atoms_in_the_cell": {"Mg": 7, "O": 64, "P": 2, "Si": 26}, "density_g_per_cm3": 2.508, "mean_coordination": 4.114, "mean_bond_length_angstrom": 1.708, "formation_energy_ev_per_atom": -2.924, "static_dielectric_constant": 5.679, "refractive_index": 1.53, "tauc_gap_ev": 6.601, "electronic_dielectric_constant": 2.314, "hse06_gap_between_levels_at_gamma_ev": 5.688, "failures": ["It gave no elastic constants. They came out unstable, which this method's noise can cause."], "structure_from_the_learned_potential": {"cubic_cell_side_angstrom": 11.001, "positions_angstrom": {"Mg": [[2.568, 8.534, 9.005], [4.103, 6.232, 9.562], [3.912, 4.985, 2.118], [7.826, 9.321, 5.607], [9.126, 10.725, 2.555], [10.66, 8.258, 4.023], [0.754, 5.627, 10.007]], "O": [[5.27, 3.139, 6.26], [2.976, 6.764, 8.039], [8.649, 6.714, 0.948], [7.198, 0.72, 6.293], [5.837, 9.178, 5.018], [3.266, 4.074, 5.055], [7.979, 0.178, 8.699], [3.612, 6.259, 0.598], [3.18, 3.381, 1.237], [3.699, 8.163, 6.01], [2.26, 4.479, 9.49], [1.531, 0.91, 9.055], [8.451, 10.601, 0.227], [7.119, 4.51, 7.572], [10.939, 2.256, 7.471], [2.882, 2.892, 7.327], [1.02, 6.012, 1.173], [10.874, 10.604, 7.54], [1.737, 6.176, 5.775], [10.609, 6.457, 3.493], [3.721, 2.132, 9.616], [9.524, 4.316, 6.606], [4.046, 8.01, 3.604], [2.211, 1.744, 2.863], [2.624, 0.953, 0.574], [9.303, 3.456, 0.876], [8.488, 10.747, 4.382], [3.402, 10.455, 3.228], [9.331, 8.787, 2.596], [4.624, 8.234, 9.39], [7.01, 8.717, 1.418], [1.666, 7.481, 10.292], [3.486, 1.422, 5.15], [9.907, 5.5, 9.901], [7.205, 2.02, 3.983], [6.716, 2.933, 1.561], [5.559, 5.113, 3.027], [9.445, 2.044, 5.369], [4.823, 1.658, 2.903], [7.427, 4.749, 10.694], [9.98, 1.381, 2.397], [1.36, 8.499, 7.189], [2.398, 8.415, 1.683], [7.78, 2.044, 10.439], [1.474, 8.867, 4.114], [5.471, 10.596, 8.115], [6.867, 0.286, 2.022], [1.962, 5.225, 3.362], [0.815, 2.558, 0.898], [6.245, 2.085, 8.327], [7.472, 7.02, 3.348], [0.695, 3.711, 5.371], [9.98, 8.841, 5.743], [3.418, 10.364, 9.643], [10.155, 1.026, 9.734], [4.73, 4.294, 8.637], [5.821, 10.347, 10.706], [8.452, 6.625, 6.866], [7.824, 7.079, 9.447], [7.477, 4.995, 4.995], [9.961, 8.231, 8.306], [10.85, 3.995, 2.733], [5.524, 6.693, 5.119], [7.505, 8.902, 7.45]], "P": [[4.847, 8.073, 4.949], [2.239, 2.243, 1.385]], "Si": [[7.778, 3.34, 0.398], [3.522, 1.002, 3.583], [8.146, 5.124, 6.465], [8.613, 0.739, 10.047], [5.89, 3.521, 7.713], [1.832, 4.789, 4.942], [6.96, 10.186, 0.815], [2.833, 0.85, 9.947], [4.994, 9.771, 9.431], [8.384, 7.749, 8.061], [6.515, 5.868, 4.009], [10.746, 9.029, 7.125], [3.724, 2.823, 5.946], [0.467, 5.487, 2.643], [2.238, 7.107, 0.743], [8.131, 1.165, 5.008], [8.528, 6.003, 10.472], [3.26, 3.48, 8.807], [10.405, 2.761, 1.807], [2.725, 8.962, 3.188], [10.413, 3.068, 6.167], [6.705, 0.61, 7.825], [8.189, 7.76, 2.083], [6.408, 1.756, 2.616], [0.071, 0.945, 8.395], [2.427, 7.316, 6.669]]}}, "structure_relaxed_by_dft": {"cubic_cell_side_angstrom": 10.956, "positions_angstrom": {"Mg": [[2.559, 8.503, 8.965], [4.086, 6.204, 9.534], [3.898, 4.96, 2.107], [7.796, 9.28, 5.557], [9.112, 10.667, 2.511], [10.61, 8.22, 4.013], [0.741, 5.616, 9.945]], "O": [[5.267, 3.109, 6.245], [2.953, 6.73, 8.01], [8.61, 6.658, 0.949], [7.2, 0.723, 6.267], [5.821, 9.143, 4.983], [3.289, 4.048, 5.0], [7.961, 0.153, 8.683], [3.581, 6.237, 0.605], [3.174, 3.362, 1.231], [3.699, 8.135, 5.995], [2.259, 4.469, 9.474], [1.549, 0.915, 8.995], [8.426, 10.548, 0.264], [7.135, 4.464, 7.552], [10.882, 2.268, 7.456], [2.873, 2.904, 7.303], [0.978, 5.995, 1.162], [10.821, 10.581, 7.495], [1.744, 6.142, 5.739], [10.543, 6.416, 3.507], [3.734, 2.126, 9.592], [9.533, 4.337, 6.55], [4.034, 7.964, 3.59], [2.168, 1.747, 2.854], [2.593, 0.945, 0.575], [9.233, 3.491, 0.906], [8.465, 10.7, 4.334], [3.364, 10.412, 3.219], [9.318, 8.737, 2.565], [4.613, 8.18, 9.349], [6.973, 8.664, 1.421], [1.636, 7.461, 10.245], [3.442, 1.399, 5.156], [9.848, 5.473, 9.829], [7.178, 2.022, 3.956], [6.641, 2.924, 1.536], [5.551, 5.091, 3.001], [9.424, 2.046, 5.326], [4.772, 1.67, 2.915], [7.363, 4.734, 10.625], [9.936, 1.371, 2.353], [1.343, 8.466, 7.152], [2.362, 8.391, 1.681], [7.767, 2.03, 10.41], [1.473, 8.791, 4.137], [5.436, 10.554, 8.063], [6.793, 0.282, 2.019], [1.968, 5.218, 3.326], [0.805, 2.575, 0.875], [6.242, 2.06, 8.316], [7.459, 7.001, 3.363], [0.733, 3.667, 5.334], [9.918, 8.806, 5.717], [3.41, 10.311, 9.613], [10.138, 1.009, 9.72], [4.733, 4.281, 8.612], [5.807, 10.3, 10.648], [8.399, 6.617, 6.837], [7.774, 7.076, 9.416], [7.457, 4.956, 4.977], [9.906, 8.22, 8.283], [10.818, 3.967, 2.747], [5.509, 6.66, 5.11], [7.451, 8.893, 7.407]], "P": [[4.835, 8.037, 4.931], [2.218, 2.242, 1.376]], "Si": [[7.721, 3.336, 0.395], [3.472, 1.002, 3.585], [8.133, 5.108, 6.44], [8.595, 0.722, 10.028], [5.893, 3.494, 7.697], [1.851, 4.761, 4.903], [6.917, 10.136, 0.825], [2.834, 0.845, 9.908], [4.981, 9.718, 9.378], [8.332, 7.742, 8.028], [6.499, 5.836, 3.999], [10.694, 9.007, 7.094], [3.719, 2.808, 5.927], [0.453, 5.467, 2.638], [2.203, 7.082, 0.742], [8.113, 1.162, 4.969], [8.475, 5.977, 10.416], [3.261, 3.473, 8.787], [10.354, 2.765, 1.792], [2.707, 8.915, 3.187], [10.394, 3.063, 6.128], [6.696, 0.587, 7.793], [8.162, 7.713, 2.078], [6.351, 1.758, 2.607], [0.079, 0.953, 8.366], [2.415, 7.288, 6.636]]}}, "run_times": ["melt and quench on the learned potential PET-MAD-S 1.6 (with VASP's single points, to correct its pressure), 6 runs (99 atoms): 5,064 to 9,046 s each on 4 vCPUs (AMD EPYC).", "r²SCAN+rVV10 relaxation in VASP, 6 runs (99 atoms): 304 to 437 s each on 16 vCPUs (AMD EPYC).", "r²SCAN response to a field in VASP, 4 runs (99 atoms): 589 to 1,555 s each on 16 vCPUs (AMD EPYC, Intel Xeon).", "r²SCAN response to a field in VASP (again, by damped steps, as the Born charges had missed their sum rule), 2 runs (99 atoms): 1,045 to 2,668 s each on 16 vCPUs (AMD EPYC, Intel Xeon).", "r²SCAN+rVV10 force constants in VASP, 4 runs (99 atoms): 401 to 682 s each on 16 vCPUs (AMD EPYC, Intel Xeon).", "r²SCAN+rVV10 elastic constants in VASP, 4 runs (99 atoms): 583 to 1,285 s each on 16 vCPUs (AMD EPYC, Intel Xeon).", "HSE06 levels in VASP, 4 runs (99 atoms): 117 to 180 s each on 16 vCPUs (AMD EPYC, Intel Xeon).", "r²SCAN optical spectrum in VASP, 4 runs (99 atoms): 363 to 607 s each on 16 vCPUs (AMD EPYC, Intel Xeon).", "r²SCAN+rVV10 elastic constants in VASP, with no result, 2 runs: 787 to 839 s each on 16 vCPUs (AMD EPYC, Intel Xeon)."]}